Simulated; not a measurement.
{"formula": "Rb2NiAs2", "space_group": "Cmcm", "property": "band gap under pressure", "method": {"name": "r²SCAN+rVV10, from cells of slightly less and more volume with the shape and atoms relaxed, at 0 K", "program": "dft", "known_error": "In our tests of r²SCAN on nine mostly stiff crystals without moments, the gap's dE/d ln V was on average 1.0 eV from the measured one and its dE/dP 7 meV per GPa, though a soft crystal's error per GPa can be many times that."}, "caution": "Some of these results are doubtful; see the notes after them.", "structure": {"cell": {"a": 6.802, "b": 14.059, "c": 5.885}, "sites": [["Rb", "4c", 0, 0.2085, 0.25], ["Rb", "4c", 0, 0.5952, 0.25], ["Ni", "4a", 0, 0, 0], ["As", "8g", 0.1776, 0.9031, 0.25]], "relaxed_in": "r²SCAN+rVV10", "starting_structure": "a calculated one from the Materials Project"}, "values": {"gap_slope_with_pressure_meV_per_GPa": 21.2, "gap_slope_with_log_volume_eV": -0.51, "least_direct_gap_slope_with_log_volume_eV": -0.61, "hydrostatic_bulk_modulus_GPa": 24.3}, "ground_state": {"method": "r²SCAN+rVV10", "program": "dft", "energy_above_hull_meV_per_atom": 0, "band_gap_eV": 0.45, "magnetic_order": "none"}, "notes_on_the_results": {"notes": ["With 2% less and more volume (steps of 0.02 in ln V), and the shape and atoms relaxed, the pressure changes by +0.51 and −0.46 GPa, which is a bulk modulus of 24.3 GPa. Each 1% of volume changes a by 0.38%, b by 0.43% and c by 0.19%.", "The r²SCAN+rVV10 gap changes by +10 meV when squeezed and by −11 meV when stretched, so dE/d ln V is −0.51 eV and dE/dP is 21.2 meV per GPa.", "The least direct gap changes by +12 meV when squeezed and by −13 meV when stretched, so its dE/d ln V is −0.61 eV and its dE/dP is 25.2 meV per GPa.", "A slope of under 1 eV in the volume is within the method's error, so even its sign is unsure.", "The remaining notes are on the crystal's structure and ground state.", "In r²SCAN+rVV10, a gap as narrow as this crystal's is often half the real one, or less."]}, "run_times": {"this_property": ["r²SCAN+rVV10 relaxation in a fixed cell, 8 runs (10 atoms, 160 k-points): from 5 s (1 step) to 9 s (4 steps) on 16 vCPUs (AMD EPYC), summing to 59 s.", "r²SCAN+rVV10 single point with band energies, 3 runs (10 atoms, 96 k-points): from 4 s to 5 s (both of those: bands at 48 k-points) on 16 vCPUs (AMD EPYC), summing to 14 s.", "Together these used 19 vCPU-minutes."]}}